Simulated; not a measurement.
{"formula": "GeO2", "space_group": "P4_2/mnm", "property": "a dopant's or impurity's charge states, levels and formation energy", "of": {"defect": "Ca on Ge's site"}, "series": ["Guests on Ge's site in GeO2 (P4_2/mnm)", "Ca on Ge's site in different crystals"], "results": {"r²SCAN": {"method": {"name": "r²SCAN supercell at one k-point, searched from several starting structures in PBEsol, corrected for its size, and set against HSE06's band edges, with the energies of the states that are stable or nearly so from a larger supercell of 234 atoms", "program": "VASP 6.6.1 for the supercells and the alignment of the band edges, and our DFT code for the host's permittivities, gap in HSE06 and competing phases, with our own scripts for the search, the relaxations and the size correction", "known_error": "As it's run here, against 16 measured levels of s and p elements on a site (12 in Si or Ge), this method was 0.09 eV off on average, or 7% of the gap (34% at worst), where guessing mid-gap is 31% off. That passed our mark. It gave no value for 2 more. The tests of the method as it's run here weren't blind: the calculation, and our rules for which values count, were refined after results on those cases had been seen, though nothing was fitted to them. Localised holes have come out as much as 0.8 eV too deep, which for Zn in Ga₂O₃ was 108% of the measured depth. Formation energies were checked only for 8 interstitial 3d metals in Si, and were 0.43 eV (16%) from measured ones on average, and mostly too low.", "formation_energies": "They are VASP's, all lowered by 0.48 eV, which is our DFT code's difference from it on single points at a charge of −2, each with its own elements. That is because VASP's PAW files here are lighter. The codes' difference can change with the guest's valence and bonds, so at another charge most of that shift may not apply."}, "values": {"host_band_gap_in_HSE06_eV": 3.76, "stable_charges": [0, -1, -2], "further_charges_may_be_stable": true, "transition_levels": [{"charges": "0/-1", "above_valence_band_eV": null, "below_conduction_band_eV": null}, {"charges": "-1/-2", "rests_on": "the carrier's orbital in the distorted cell without it, which avoids self-interaction", "above_valence_band_eV": 1.35, "below_conduction_band_eV": 2.4, "kind": "hole localised at the defect"}], "formation_energy_with_fermi_level_at_valence_band_top_eV": {"0": null, "-1": 7.12, "-2": 8.47}, "formation_energy_with_fermi_level_in_mid_gap_eV": 4.72, "growth_for_these_energies": {"favours_the_defect": "most", "chemical_potentials_from_elements_at_0_K_eV": {"Ca": -6.25, "Ge": -3.25}, "in_equilibrium_with": ["O₂ gas at 1000 K and 1 bar", "solid CaGe₂O₅ from the Materials Project"]}, "unpaired_electrons": {"-1": 1, "-2": 0}, "capture_of_a_carrier": {"charge_before": -1, "captures": "electron", "zero_phonon_line_eV": 2.4, "relaxation_energy_eV": 1.14, "mean_phonon_energy_meV": 65, "huang_rhys_factor": 17.6, "classical_barrier_to_nonradiative_capture_eV": 0.35, "emission_peak_if_radiative_eV": 1.26, "emission_width_at_300_K_eV": 0.69}}, "bader_charges": {"method": "Bader's partition of r²SCAN's density in our DFT code, on VASP's structures and spins, in units of e. They are usually much smaller than formal charges.", "by_the_cell's_charge": {"−2": {"guest": 1.55, "atom_that_it_replaces": 2.61, "nearest_neighbours": [{"element": "O", "count": 6, "mean_charge": -1.34, "in_the_perfect_crystal": -1.3}]}}}, "second_code": {"method": "Our DFT code repeated the stable states in r²SCAN as single points on VASP's structures and spins, with its own PAW files and its own energies of the elements. It then searched each for a lower electronic state, with the spin free and the atoms held. The structures, the band edges, any change in a larger supercell and any hydrogen-like estimate are taken from the first calculation, so those aren't checked. For a localised carrier only the closed shell at its structure was repeated, since its energy is taken from that.", "levels_above_valence_band": {"(−1/−2)": {"VASP_eV": 1.35, "dft_eV": 1.31, "difference_as_percent_of_the_gap": -1.1}}, "formation_energy_from_the_elements_in_mid_gap": {"dft_eV": 1.72, "difference_as_percent": -22.0}, "search_by_charge": {"−2": "It found no state more than 0.05 eV lower."}}}, "HSE06": {"method": {"name": "HSE06 supercell at one k-point, with the atoms relaxed from where r²SCAN left them after a search in PBEsol, and corrected for its size, with r²SCAN's changes of energy in a larger supercell of 234 atoms", "program": "Our DFT code, after the semilocal runs in VASP 6.6.1, with our own scripts for the search, the relaxations and the size correction", "known_error": "As it's run here, against 18 measured levels of s and p elements on a site (13 in Si or Ge), this method was 0.08 eV off on average, or 9% of the gap (36% at worst), and mostly too high, where guessing mid-gap is 32% off. That passed our mark. The tests of the method as it's run here weren't blind: the calculation, and our rules for which values count, were refined after results on those cases had been seen, though nothing was fitted to them. It usually binds a localised hole less deeply than the study in r²SCAN does."}, "values": {"host_band_gap_eV": 3.78, "stable_charges": [0, -1, -2], "further_charges_may_be_stable": true, "transition_levels": [{"charges": "0/-1", "above_valence_band_eV": 0.52, "below_conduction_band_eV": 3.26}, {"charges": "-1/-2", "above_valence_band_eV": 0.85, "below_conduction_band_eV": 2.93}], "capture_of_a_carrier": {"charge_before": -1, "captures": "electron", "zero_phonon_line_eV": 2.93, "relaxation_energy_eV": 1.34, "mean_phonon_energy_meV": 61, "huang_rhys_factor": 21.8, "classical_barrier_to_nonradiative_capture_eV": 0.47, "emission_peak_if_radiative_eV": 1.59, "emission_width_at_300_K_eV": 0.74}}}, "DD-RSH-CAM": {"method": {"name": "DD-RSH-CAM supercell at one k-point, with the atoms relaxed from where r²SCAN left them after a search in PBEsol, and corrected for its size, with r²SCAN's changes of energy in a larger supercell of 234 atoms", "program": "Our DFT code, after the semilocal runs in VASP 6.6.1, with our own scripts for the search, the relaxations and the size correction", "known_error": "As it's run here, against 16 measured levels of s and p elements on a site (13 in Si or Ge), this method was 0.10 eV off on average, or 10% of the gap (42% at worst), and mostly too high, where guessing mid-gap is 31% off. That passed our mark. It gave no value for 2 more. The tests of the method as it's run here weren't blind: the calculation, and our rules for which values count, were refined after results on those cases had been seen, though nothing was fitted to them. Localised holes have come out over 1 eV too deep, which for Li in MgO is over 150% of the measured depth."}, "values": {"host_band_gap_eV": 5.19, "stable_charges": [0, -1, -2], "further_charges_may_be_stable": true, "transition_levels": [{"charges": "0/-1", "above_valence_band_eV": 1.7, "below_conduction_band_eV": 3.49}, {"charges": "-1/-2", "above_valence_band_eV": 2.07, "below_conduction_band_eV": 3.13}], "capture_of_a_carrier": {"charge_before": -1, "captures": "electron", "zero_phonon_line_eV": 3.13, "relaxation_energy_eV": 1.55, "mean_phonon_energy_meV": 61, "huang_rhys_factor": 25.5, "classical_barrier_to_nonradiative_capture_eV": 0.4, "emission_peak_if_radiative_eV": 1.58, "emission_width_at_300_K_eV": 0.79}}}}, "formation_energy_from_the_elements_in_mid_gap": {"about": "The guest comes from its element at 0 K, and any atom that it replaces returns to its own, so no compound limits their chemical potentials. The Fermi level is in the middle of HSE06's gap, and each method has its own lowest charge there. The elements have r²SCAN's structures and magnetic orders in each method, but for weak moments and moves worth under 0.05 eV, and any change that r²SCAN found in a larger supercell is added in each. Unless it's noted otherwise, the r²SCAN and rev-vdW-DF2 values are VASP's, shifted by our DFT code's difference from it on single points in r²SCAN. The HSE06 value comes from the same code and supercells as its levels, with no dispersion forces. The rev-vdW-DF2 value comes from single points in VASP on r²SCAN's structures and spins, at each charge within 0.5 eV of the lowest in r²SCAN. HSE06's and rev-vdW-DF2's formation energies haven't been checked against measurements. The shift of VASP's values is 0.48 eV downwards.", "r²SCAN": {"program": "VASP, shifted towards our DFT code", "charge": -2, "energy_eV": 1.72}, "HSE06": {"program": "our DFT code", "charge": -2, "energy_eV": 1.74, "by_charge_with_fermi_level_at_valence_band_top_eV": {"0": 4.15, "−1": 4.67, "−2": 5.51}}, "rev-vdW-DF2": {"program": "VASP, shifted towards our DFT code", "charge": -2, "energy_eV": 1.96}, "agreement": {"on_the_sign": "they agree", "spread_eV": 0.24, "spread_as_percent_of_the_mean_size": 13}}, "explaining_quantities": {"about": "These are for the first supercell, and the charges that came out stable, except those whose energy is only an estimate. Each functional relaxes from the last one's structure, and stops once it's predicted to gain under 8 meV more (16 in r²SCAN, after its first step), so distances may be a few hundredths of an Å off its own minimum, or still the last one's. One k-point can split bonds that should be equal, by as much as 6% for a soft centre in a narrow gap, and so a splitting of that size doesn't show a real distortion. A guest's move off its site may be false too. Orbitals are Kohn–Sham ones at the supercell's one k-point, which misses the band edges, and count from that functional's own valence-band top with no correction for the cell's charge, so they aren't transition levels. The nearest atoms needn't all be bonded.", "host_band_edges_on_r²SCAN's_structure_with_the_mean_potentials_aligned": {"r²SCAN": {"valence_band_top_eV": 0.0, "conduction_band_bottom_eV": 2.48}, "HSE06": {"valence_band_top_eV": -0.94, "conduction_band_bottom_eV": 2.82}}, "host_static_permittivity_in_r²SCAN_principal_values": [10.5, 14.3, 14.3], "r²SCAN": {"moments_and_shares": "within VASP's atomic spheres", "nearest_atoms_of_the_replaced_atom_Å": {"O": [1.88, 1.88, 1.88, 1.88, 1.9, 1.9]}, "by_charge": {"-1": {"nearest_atoms_Å": {"O": [2.09, 2.09, 2.09, 2.11, 2.13, 2.23]}, "guest_off_its_site_Å": 0.08, "largest_move_of_a_host_atom_Å": 0.3, "percent_of_the_trapped_carrier_on_the_guest": 0}, "-2": {"nearest_atoms_Å": {"O": [2.1, 2.1, 2.14, 2.14, 2.14, 2.14]}, "guest_off_its_site_Å": 0.01, "largest_move_of_a_host_atom_Å": 0.27, "the_cell's_moment_μB": 0, "highest_filled_orbital": {"eV": 0.03, "percent_on_the_guest": 0}, "lowest_empty_orbital": {"eV": 3.69, "percent_on_the_guest": 0}}}}, "HSE06": {"moments_and_shares": "Hirshfeld's and Voronoi's, in our DFT code", "nearest_atoms_of_the_replaced_atom_Å": {"O": [1.88, 1.88, 1.88, 1.88, 1.91, 1.91]}, "by_charge": {"0": {"nearest_atoms_Å": {"O": [2.1, 2.1, 2.12, 2.12, 2.19, 2.19]}, "guest_off_its_site_Å": 0.0, "largest_move_of_a_host_atom_Å": 0.33, "the_cell's_moment_μB": 2, "moment_on_the_guest_μB": 0.02, "highest_filled_orbital": {"eV": -0.14, "percent_on_the_guest": 0}, "lowest_empty_orbital": {"eV": 1.38, "percent_on_the_guest": 1}}, "-1": {"nearest_atoms_Å": {"O": [2.1, 2.11, 2.11, 2.12, 2.14, 2.23]}, "guest_off_its_site_Å": 0.08, "largest_move_of_a_host_atom_Å": 0.3, "the_cell's_moment_μB": 1, "moment_on_the_guest_μB": 0.01, "highest_filled_orbital": {"eV": -0.05, "percent_on_the_guest": 0}, "lowest_empty_orbital": {"eV": 1.47, "percent_on_the_guest": 1}}, "-2": {"nearest_atoms_Å": {"O": [2.11, 2.11, 2.13, 2.13, 2.13, 2.13]}, "guest_off_its_site_Å": 0.0, "largest_move_of_a_host_atom_Å": 0.27, "the_cell's_moment_μB": 0, "highest_filled_orbital": {"eV": -0.01, "percent_on_the_guest": 0}, "lowest_empty_orbital": {"eV": 5.02, "percent_on_the_guest": 0}}}}, "DD-RSH-CAM": {"moments_and_shares": "Hirshfeld's and Voronoi's, in our DFT code", "nearest_atoms_of_the_replaced_atom_Å": {"O": [1.87, 1.87, 1.87, 1.87, 1.92, 1.92]}, "by_charge": {"0": {"nearest_atoms_Å": {"O": [2.11, 2.11, 2.13, 2.13, 2.19, 2.19]}, "guest_off_its_site_Å": 0.0, "largest_move_of_a_host_atom_Å": 0.33, "the_cell's_moment_μB": 2, "moment_on_the_guest_μB": 0.02, "highest_filled_orbital": {"eV": -0.14, "percent_on_the_guest": 0}, "lowest_empty_orbital": {"eV": 3.71, "percent_on_the_guest": 2}}, "-1": {"nearest_atoms_Å": {"O": [2.1, 2.12, 2.12, 2.12, 2.15, 2.23]}, "guest_off_its_site_Å": 0.09, "largest_move_of_a_host_atom_Å": 0.3, "the_cell's_moment_μB": 1, "moment_on_the_guest_μB": 0.01, "highest_filled_orbital": {"eV": -0.04, "percent_on_the_guest": 0}, "lowest_empty_orbital": {"eV": 3.85, "percent_on_the_guest": 1}}, "-2": {"nearest_atoms_Å": {"O": [2.13, 2.13, 2.14, 2.14, 2.14, 2.14]}, "guest_off_its_site_Å": 0.0, "largest_move_of_a_host_atom_Å": 0.28, "the_cell's_moment_μB": 0, "highest_filled_orbital": {"eV": 0.0, "percent_on_the_guest": 0}, "lowest_empty_orbital": {"eV": 6.55, "percent_on_the_guest": 0}}}}}, "structure": {"host": {"relaxed_in": "r²SCAN", "relaxed_by": "our DFT code", "cell": {"a": 4.412, "c": 2.87}, "sites": [["Ge", "2a", 0, 0, 0], ["O", "4f", 0.3061, 0.3061, 0]], "starting_structure": "a measured one from the Crystallography Open Database"}, "defect_in_r²SCAN": {"supercell_vectors_Å": [[0.0, 8.823, -5.74], [8.823, 0.0, -5.74], [-8.823, 0.0, -5.74]], "the_16_nearest_atoms_from_the_guest_by_charge_Å": {"-1": [["O", -1.55, -1.4, 0.02], ["O", 1.4, 1.55, 0.02], ["O", 0.88, -0.89, -1.67], ["O", 0.88, -0.88, 1.7], ["O", -0.98, 0.98, -1.62], ["O", -1.0, 1.0, 1.72], ["Ge", -0.06, 0.06, -2.88], ["Ge", 0.01, -0.01, 2.98], ["O", 2.98, -1.28, 0.01], ["O", 1.28, -2.98, 0.01], ["Ge", 2.15, -2.15, -1.45], ["Ge", 2.15, -2.15, 1.48], ["O", -3.09, 1.39, 0.03], ["O", -1.39, 3.09, 0.03], ["O", 1.28, 1.42, 2.88], ["O", -1.42, -1.28, 2.88]], "-2": [["O", 1.48, 1.49, 0.0], ["O", -1.49, -1.48, 0.0], ["O", 0.93, -0.94, 1.68], ["O", 0.93, -0.94, -1.68], ["O", -0.94, 0.94, 1.67], ["O", -0.94, 0.94, -1.67], ["Ge", -0.01, 0.0, 2.9], ["Ge", -0.01, 0.0, -2.9], ["O", 3.04, -1.34, 0.0], ["O", 1.34, -3.05, 0.0], ["O", -1.35, 3.05, 0.0], ["O", -3.06, 1.35, 0.0], ["Ge", 2.19, -2.2, 1.46], ["Ge", 2.19, -2.2, -1.47], ["Ge", -2.21, 2.2, -1.46], ["Ge", -2.2, 2.2, 1.46]]}}}, "notes": {"on all the methods": ["Charges from 0 to −2 were calculated, in a supercell of 96 atoms whose images lie 10.5 Å apart. There, at one mean-value k-point, away from Γ, VASP relaxed 16 defect structures with PBEsol, and then, with r²SCAN, the best at each charge that the defect held. A relaxation stops, often at its first step in the second functional, once it is predicted to gain under 4 meV more in the first or 8 meV in the second (16 after its first step), and that gain is counted. One that runs out of steps may have up to 50 meV left. The size correction (after Kumagai and Oba) uses a static permittivity of 10.5 to 14.3 by axis. Of the structures in PBEsol, 4 began from random distortions, at a charge of −2. Where PBEsol left other forms near the best there, the lowest few were relaxed in r²SCAN too. That stage found no clearly lower state that is counted.", "Only the nearest neighbours are listed, so longer bonds may be left out.", "Every value leaves out spin–orbit coupling, which in r²SCAN hardly changes the host's gap.", "The host was relaxed with its symmetry kept. On a coarser k-mesh that both codes took, VASP's gap with the supercell's PAW files differs from our DFT code's in HSE06 by −0.042 eV (−1.1%), and in DD-RSH-CAM by −0.134 eV (−2.6%). The conduction-band bottom is set by our DFT code's gap, so depths below it from VASP's cells would change by as much against VASP's own.", "DD-RSH-CAM's share of exact exchange comes from the electronic permittivity in r²SCAN, and wasn't made self-consistent. Fitted to the screening in the random-phase approximation on r²SCAN's bands, its inverse range is 1.53 Å⁻¹.", "The search can still miss a lower structure. In 91 settled defects of a random sample, twelve further random starting structures at each charge that they held lowered the least energy at some Fermi level by over 0.1 eV in 11, in r²SCAN's first supercell. The median of those falls was 0.4 eV (17% of the gap), and the largest 1.9 eV. Counting unstable charges too, 27 of 424 states fell by over 0.1 eV. This record's values include no such further random structures.", "To scale any error here, 0.1 eV is 2.7% of this crystal's gap in HSE06. The tests and other runs of ours that the methods' notes cite mostly used earlier builds of the programs."], "on r²SCAN": ["Aligned by the mean electrostatic potential, HSE06's valence-band top lies 0.94 eV below r²SCAN's, and its conduction-band bottom 0.34 eV above r²SCAN's, whose gap is 2.48 eV with the supercell's settings. Unless it is said below, a deep level stays put while those edges move, so its depth changes by that edge's shift.", "With r²SCAN, VASP also relaxed the states that are stable or nearly so in a larger supercell, of 234 atoms whose images lie 13.5 Å apart, and corrected them likewise. That changed their energies by −0.16 eV at −1 with the hole trapped and −0.13 eV at −2. The results include those changes, while the structures and the relaxation that follows a capture are the first cell's. Any other charge takes the change of the nearest one that was repeated without a trapped carrier. Counting from the valence-band top, the first cell alone gave (0/−1) not settled; (−1/−2) at 1.32 eV. A still larger cell might move the formation energy by up to as much again, either way.", "The level (0/−1) isn't given: a further hole may well be held like the one before it, but this method can't show how deeply. At the level (−1/−2) the hole is localised on a single O (one with 1 Ca and 2 Ge neighbours). Its energy is taken from the orbital that it empties, in the distorted cell with that orbital filled, since r²SCAN would spread it out, and moves with the valence-band top from r²SCAN to HSE06. It isn't known whether the defect can turn positive.", "At a charge of −2, it has 6 O at 2.10 to 2.14 Å, where Ge had 6 O at 1.88 to 1.91 Å. At a charge of −1 the defect has the localised hole. 76% of its orbital is on one O. The O's 2 bonds to Ge, of 1.80 Å, lengthen by 0.11 Å, and its bond to Ca, of 2.14 Å, lengthens by 0.09 Å.", "At a charge of −1 the defect can capture an electron from the conduction-band bottom, which frees 2.40 eV. The atoms then move, by 1.8 amu^½ Å in mass-weighted distance, and give 1.14 eV to phonons, so the emission peaks at 1.26 eV. Of that relaxation, 0.34 eV is the correction for the cell's size, mostly for the ions' polarisation beyond it. The motion and its forces are only those within the cell. By the forces that set off that motion, the phonons' mean energy is 65 meV, and so the Huang–Rhys factor is 18. That makes the band 0.64 eV wide at half its height in the cold, and 0.69 eV at 300 K. The two states' parabolas cross 0.35 eV up, which is the classical barrier to capture without light. Any error in HSE06's gap passes into these energies. Stiff modes rule the phonons' mean energy, so the Huang–Rhys factor is a lower bound. In our tests of an earlier version of this method in GaN, emission peaks were 0.15 to 0.9 eV too low, or 4 to 26% of its gap.", "These further numbers aren't settled. A state at a charge of 0 isn't counted, since this method can't put a further, loosely held hole on the same footing as the trapped first one. If it is counted, then by r²SCAN's own states, at 0, −1 and −2, without the trapped one, (0/−1) lies 0.09 eV inside the valence band. A carrier in a wide orbital is counted from its band edge there, and moves with it from r²SCAN to HSE06. The energy of so spread a hole depends on the cell. At its one k-point, the perfect crystal's highest filled level lies 0.18 eV below the valence-band top.", "These numbers aren't settled, and are only for information. With the Fermi level at the valence-band top, the formation energy came out at 7.02 eV or less at a charge of 0. A bound isn't a run's energy, but that of the next charge with a weakly bound carrier added.", "O₂ is taken as no richer than at 1000 K and 1 bar, and all else is at 0 K.", "HSE06 often makes so wide a gap too narrow, by a few tenths of an eV or, in the widest, by over 2 eV, so levels may lie further from one edge or both than is given, and one just inside the true gap may be missed. The edges' error also passes into the formation energies of charged states, and of those with a shallow or localised carrier.", "The chemical potentials rest on energies at 0 K in r²SCAN, by our DFT code, of the elements, the host and any competing phases, each relaxed within its symmetry and searched for lower magnetic states in small cells. Those phases were picked from lists of known and predicted crystals by earlier calculations and learned potentials' estimates, so one may have been missed. Unmeasured cells that seem to be only the host with a little of the guest weren't counted."], "on HSE06": ["Our DFT code then relaxed the perfect cell and four of the defect's structures in HSE06, on the same lattice. The perfect cell's atoms moved by up to 0.01 Å, which gained 0.04 eV, and the defect's structures were given the same moves beforehand. The valence-band top and the gap of 3.78 eV are HSE06's by our DFT code for the crystal's own cell, whose atoms were relaxed likewise, but on a k-mesh and with its symmetry kept. That widened the gap by 0.02 eV.", "At each structure's end our DFT code searched for a lower electronic state, with the net spin free. The atoms were held in that search, so it can miss a state that is lower only once they have moved. For the states that count it found none more than 0.03 eV lower.", "With r²SCAN, VASP also relaxed the states that are stable or nearly so in a larger supercell, of 234 atoms whose images lie 13.5 Å apart, and corrected them likewise. That changed their energies by −0.16 eV at −1 and −0.13 eV at −2. HSE06 wasn't run in that cell, and its energies at those charges are given the same changes. Any other charge takes the change of the nearest one that was repeated without a trapped carrier. Where its own hole is spread and not trapped, that state takes the change of the one without it.", "As the Fermi level rises through the gap, the defect's charge goes from 0 to −1, then −2. (0/−1) lies 0.52 eV above the valence-band top and 3.26 eV below the conduction-band bottom. (−1/−2) lies 0.85 eV above the valence-band top and 2.93 eV below the conduction-band bottom. No positive state was found to be stable in the gap.", "Counting from the valence-band top, the study from r²SCAN's energies, in HSE06's gap of 3.76 eV on r²SCAN's structure, has (0/−1) not settled; (−1/−2) at 1.35 eV. That study's energy at a charge of −1 isn't plain r²SCAN's, whose self-interaction tends to spread a carrier. The trapped hole's energy is taken from its orbital, as calculated in the same structure without that carrier.", "At a charge of −2, it has 6 O at 2.12 Å, where Ge had 6 O at 1.87 to 1.92 Å. At a charge of −1, with one unpaired electron and 76% of the atoms' spin on one O, it has 6 O at 2.10 to 2.23 Å, where Ge had 6 O at 1.87 to 1.92 Å. At a charge of 0, with two unpaired electrons and 74% of the atoms' spin on two O, it has 6 O at 2.10 to 2.19 Å, where Ge had 6 O at 1.87 to 1.92 Å.", "The defect's own relaxation in HSE06 gained 0.55 eV at 0, 0.03 eV at −1 and 0.03 eV at −2. With self-interaction taken out, the study in r²SCAN traps a hole 1.35 eV from the valence-band top, at a charge of −1. Methods can differ by half an eV or more on such a carrier, even on one structure.", "At a charge of −1 the defect can capture an electron from the conduction-band bottom, which frees 2.93 eV. The atoms then move, by 2.1 amu^½ Å in mass-weighted distance, and give 1.34 eV to phonons, so the emission peaks at 1.59 eV. Of that relaxation, 0.36 eV is the correction for the cell's size, mostly for the ions' polarisation beyond it. The motion and its forces are only those within the cell. By the forces that set off that motion, the phonons' mean energy is 61 meV, and so the Huang–Rhys factor is 22. That makes the band 0.68 eV wide at half its height in the cold, and 0.74 eV at 300 K. The two states' parabolas cross 0.47 eV up, which is the classical barrier to capture without light. Any error in HSE06's gap passes into these energies. Stiff modes rule the phonons' mean energy, so the Huang–Rhys factor is a lower bound. This hybrid's light, as it's calculated here, wasn't checked against measurement.", "No run was made at a positive charge, since the search stops where PBEsol shows no level of the defect's own for more holes, so such a state isn't ruled out.", "HSE06 often makes so wide a gap too narrow, by a few tenths of an eV or, in the widest, by over 2 eV, so levels may lie further from one edge or both than is given, and one just inside the true gap may be missed.", "The search can miss holes that are trapped on separate anions, and the hybrid was given a further start for them only where its notes say so, on one choice of atoms. So a state with several holes may lie lower than any here, by some tenths of an eV or more, which would move or add levels on the valence band's side."], "on DD-RSH-CAM": ["Our DFT code then relaxed the perfect cell and four of the defect's structures in DD-RSH-CAM, on the same lattice. The perfect cell's atoms moved by up to 0.01 Å, which gained 0.12 eV, and the defect's structures were given the same moves beforehand. The valence-band top and the gap of 5.19 eV are DD-RSH-CAM's by our DFT code for the crystal's own cell, whose atoms were relaxed likewise, but on a k-mesh and with its symmetry kept. That widened the gap by 0.04 eV. DD-RSH-CAM's share of exact exchange falls from 100% at short range to 25% at long range, which is the inverse of the crystal's electronic permittivity, and is half way between at 0.3 Å.", "At each structure's end our DFT code searched for a lower electronic state, with the net spin free. The atoms were held in that search, so it can miss a state that is lower only once they have moved. For the states that count it found none more than 0.03 eV lower.", "With r²SCAN, VASP also relaxed the states that are stable or nearly so in a larger supercell, of 234 atoms whose images lie 13.5 Å apart, and corrected them likewise. That changed their energies by −0.16 eV at −1 and −0.13 eV at −2. DD-RSH-CAM wasn't run in that cell, and its energies at those charges are given the same changes. Any other charge takes the change of the nearest one that was repeated without a trapped carrier. Where its own hole is spread and not trapped, that state takes the change of the one without it.", "As the Fermi level rises through the gap, the defect's charge goes from 0 to −1, then −2. (0/−1) lies 1.70 eV above the valence-band top and 3.49 eV below the conduction-band bottom. (−1/−2) lies 2.07 eV above the valence-band top and 3.13 eV below the conduction-band bottom. No positive state was found to be stable in the gap.", "Counting from the valence-band top, the study from r²SCAN's energies, in HSE06's gap of 3.8 eV, has (0/−1) not settled; (−1/−2) at 1.35 eV. That puts (−1/−2) 2.40 eV below HSE06's conduction-band bottom. That study's energy at a charge of −1 isn't plain r²SCAN's, whose self-interaction tends to spread a carrier. The trapped hole's energy is taken from its orbital, as calculated in the same structure without that carrier.", "At a charge of −2, it has 6 O at 2.14 Å, where Ge had 6 O at 1.87 to 1.92 Å. At a charge of −1, with one unpaired electron and 85% of the atoms' spin on one O, it has 6 O at 2.10 to 2.23 Å, where Ge had 6 O at 1.87 to 1.92 Å. At a charge of 0, with two unpaired electrons and 84% of the atoms' spin on two O, it has 6 O at 2.11 to 2.19 Å, where Ge had 6 O at 1.87 to 1.92 Å.", "The defect's own relaxation in DD-RSH-CAM gained 1.21 eV at 0, 0.09 eV at −1 and 0.05 eV at −2. With self-interaction taken out, the study in r²SCAN traps a hole 1.35 eV from the valence-band top, at a charge of −1. Methods can differ by half an eV or more on such a carrier, even on one structure.", "At a charge of −1 the defect can capture an electron from the conduction-band bottom, which frees 3.13 eV. The atoms then move, by 2.4 amu^½ Å in mass-weighted distance, and give 1.55 eV to phonons, so the emission peaks at 1.58 eV. Of that relaxation, 0.37 eV is the correction for the cell's size, mostly for the ions' polarisation beyond it. The motion and its forces are only those within the cell. By the forces that set off that motion, the phonons' mean energy is 61 meV, and so the Huang–Rhys factor is 26. That makes the band 0.72 eV wide at half its height in the cold, and 0.79 eV at 300 K. The two states' parabolas cross 0.40 eV up, which is the classical barrier to capture without light. Any error in DD-RSH-CAM's gap passes into these energies. Stiff modes rule the phonons' mean energy, so the Huang–Rhys factor is a lower bound. This hybrid's light, as it's calculated here, wasn't checked against measurement.", "No run was made at a positive charge, since the search stops where PBEsol shows no level of the defect's own for more holes, so such a state isn't ruled out.", "In our tests on oxides of Zn, Cd or main-group metals, DD-RSH-CAM's gap was usually wider than the measured one, in nine of them by 0.7 eV on average. So this gap may be too wide, and levels may lie nearer one edge or both than is given.", "The search can miss holes that are trapped on separate anions, and the hybrid was given a further start for them only where its notes say so, on one choice of atoms. So a state with several holes may lie lower than any here, by some tenths of an eV or more, which would move or add levels on the valence band's side."]}, "run_times": ["HSE06 single point, with a search for lower states, in our DFT code, 2 runs (96 atoms): 203 to 311 s each on 8 vCPUs (AMD EPYC).", "HSE06 relaxation, with a search for lower states, in our DFT code, 5 runs (96 atoms): 208 to 11,983 s each on 8 vCPUs (AMD EPYC, Intel Xeon).", "HSE06 band edges of the host in our DFT code (6 atoms): 5 s on 16 vCPUs (AMD EPYC).", "HSE06 relaxation of the host's own cell in our DFT code (6 atoms): 18 s on 8 vCPUs (AMD EPYC).", "HSE06 band edges of the host in our DFT code (6 atoms): 11 s on 8 vCPUs (AMD EPYC).", "DD-RSH-CAM single point, with a search for lower states, in our DFT code, 2 runs (96 atoms): 319 to 430 s each on 8 vCPUs (AMD EPYC).", "DD-RSH-CAM relaxation, with a search for lower states, in our DFT code, 5 runs (96 atoms): 293 to 12,769 s each on 8 vCPUs (AMD EPYC, Intel Xeon).", "DD-RSH-CAM band edges of the host in our DFT code (6 atoms): 8 s on 16 vCPUs (AMD EPYC).", "DD-RSH-CAM relaxation of the host's own cell in our DFT code (6 atoms): 23 s on 8 vCPUs (AMD EPYC).", "DD-RSH-CAM band edges of the host in our DFT code (6 atoms): 26 s on 8 vCPUs (AMD EPYC).", "HSE06 single point of a reference in our DFT code, 2 runs (1 to 2 atoms): 13 to 20 s each on 8 vCPUs (AMD EPYC).", "r²SCAN single point, with a search for lower states, in our DFT code, 3 runs (96 atoms): 46 to 92 s each on 8 vCPUs (AMD EPYC).", "r²SCAN single point of a reference in our DFT code, 2 runs (1 to 2 atoms): 3 to 4 s each on 8 vCPUs (AMD EPYC)."]}